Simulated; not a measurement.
{"formula": "CsErCdTe3", "space_group": "Cmcm", "property": "point defect", "of": {"defect": "interstitial H"}, "method": {"name": "HSE06 supercell at one k-point, with the atoms held where r²SCAN+rVV10 left them after a search in PBEsol, and corrected for its size", "program": "VASP 6.6.1, with our DFT code for the band gap and the permittivities, and pydefect 0.10.1 for the correction", "known_error": "Hydrogen's levels were 0.09 eV from measured ones on average in eight semiconductors."}, "notes": ["Charges from +1 to −1 were calculated, in a supercell of 48 atoms whose images lie 10.7 Å apart. There, at one mean-value k-point, away from Γ, VASP relaxed eleven defect structures with PBEsol, and then, with r²SCAN+rVV10, the best at each charge that the defect held. A relaxation stops, often at its first step in the second functional, once it is predicted to gain under 4 meV more in the first or 8 meV in the second, and that gain is counted. One that runs out of steps may have up to 50 meV left. The size correction (after Kumagai and Oba) uses a static permittivity of 7.3 to 14.3 by axis.", "Only its likeliest places were calculated, so a lower one may have been missed. Only the nearest neighbours are listed, so longer bonds may be left out.", "The remaining notes are on the crystal's structure and ground state.", "Er is calculated as trivalent, with its 4f electrons held in the core, so their moment and levels are left out. Its PAW file is pslibrary's, regenerated with an added f projector that was set by agreement with VASP.", "The gap in r²SCAN+rVV10 is typically 20 to 30% too narrow, by our tests.", "With spin–orbit coupling a gap in r²SCAN+rVV10 is usually too narrow, so it needn't be nearer the real one than the gap without.", "The ground state's values with spin–orbit coupling are our DFT code's without it, plus the changes that VASP finds in r²SCAN, since our DFT code can't add it with our PAW files that hold 4f electrons in the core."], "caution": "Some of these results are doubtful; see the notes after them.", "values": {"host_band_gap_eV": 2.2, "stable_charges": null, "transition_levels": [{"charges": "+1/-1", "above_valence_band_eV": null, "below_conduction_band_eV": null}]}, "structure": {"cell": {"a": 4.465, "b": 16.732, "c": 11.707}, "sites": [["Cs", "4c", 0, 0.2511, 0.25], ["Er", "4a", 0, 0, 0], ["Cd", "4c", 0, 0.5416, 0.25], ["Te", "4c", 0, 0.9362, 0.25], ["Te", "8f", 0, 0.3762, 0.5435]], "relaxed_in": "r²SCAN+rVV10", "starting_structure": "a measured one from the Crystallography Open Database"}, "ground_state": {"method": "r²SCAN+rVV10", "program": "our DFT code", "energy_above_hull_meV_per_atom": 0, "magnetic_order_without_4f_moments": "none"}, "notes_on_the_results": {"notes": ["VASP then ran HSE06 on two of the defect's structures and on the perfect cell, with the atoms held. Those are the states that were stable in r²SCAN or might become so, and the hybrid hasn't tested any other charge. The valence-band top is the perfect cell's highest level, moved by r²SCAN's step from its k-point to the true top, and the gap of 2.2 eV is HSE06's by our DFT code. These values leave out spin–orbit coupling, which narrows the ground state's gap by 0.26 eV. The 4f electrons of Er are held in the core, so any band edge, level or trapping that they would bring is left out.", "As the Fermi level rises through the gap, the defect's charge seems to go from +1 to −1. (+1/−1) isn't settled: at a charge of 0, the search for a trapped hole found only one that has at most a quarter of its orbital on any one atom, and whose depth this method can't give. Such a carrier can still be a small polaron that one atom shares with its neighbours. By r²SCAN or r²SCAN+rVV10, with the self-interaction taken out, most that we examined had over two thirds of their orbital on seven atoms. Whatever that state's energy, the charges +1 and −1 cross 1.05 eV above the valence-band top and 1.15 eV below the conduction-band bottom, so the acceptor level is at least that deep. The charge of +1 may not be stable at all, since the state at a charge of 0 may lie lower.", "Counting from the valence-band top, the study from r²SCAN+rVV10's energies, in the same gap, has (+1/−1) unsettled at 0.94 eV.", "At a charge of +1, it has 1 Te at 1.68 Å. At a charge of −1, it has 1 Er at 2.02 Å, 2 Cd at 2.17 to 2.52 Å and 1 Cs at 2.89 Å.", "The remaining notes are on the crystal's structure and ground state.", "The ground state's band edges weren't searched for again with spin–orbit coupling, so its gap with that may be too wide."]}, "run_times": {"this_property": ["Our DFT code, r²SCAN single point, 2 runs (12 atoms): 7 s (24 k-points) and 13 s (120 k-points) on 4 vCPUs (AMD EPYC).", "Our DFT code, r²SCAN single point with band energies (12 atoms, 24 k-points, bands at 48 k-points): 9 s on 16 vCPUs (AMD EPYC).", "Our DFT code, r²SCAN single point with band energies, 2 runs (12 atoms): 7 s (24 k-points, bands at 8 k-points) and 11 s (81 k-points, bands at 4 k-points) on 4 vCPUs (AMD EPYC).", "Our DFT code, HSE06 single point with band energies (12 atoms, 24 k-points, bands at 1 k-point): 2.1 min on 16 vCPUs (Intel Xeon).", "Our DFT code, r²SCAN DFPT Γ-point phonons, permittivity and Born charges with their ground state (12 atoms, 48 k-points, 256-point k-mesh for the field's response in a reduced basis): 13 min on 16 vCPUs (Intel Xeon).", "pydefect, finite-size charge corrections, 19 runs: 2 to 4 s each on 4 vCPUs (AMD EPYC), summing to 52 s.", "Its runs, timed or not, include those on the perfect crystal, and the semilocal search for the defect's structures."]}}